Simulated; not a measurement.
{"formula": "CaY2HfO6", "space_group": "R3", "property": "second-order optical susceptibility", "method": {"name": "r²SCAN perturbation theory to third order, for the electrons at low frequency with the ions held", "program": "The DFT code, with our own scripts for the figures over directions", "known_error": "In our tests on 17 crystals with gaps over 1.5 eV in r²SCAN, a main entry was typically 15% from the one measured with infrared light and at worst 3 times it, in NaNO₂, and small entries were far rougher."}, "notes": ["The response has local fields but no excitons, and keeps r²SCAN's own gap, which is about 5.3 eV on its k-mesh, though a mesh can miss the band edges.", "d is half of χ⁽²⁾, in Voigt's notation with x along a and z along c. Symmetry, and Kleinman's at low frequency, gives the entries that aren't listed, and all change sign in the inverted crystal.", "A powder's d is Kurtz and Perry's root mean square over orientations, which ignores phase matching. The largest d is a size, without its sign.", "Miller's ratio is the powder's d over the cube of the mean linear susceptibility.", "The values leave out spin–orbit coupling.", "The remaining notes are on the crystal's structure and ground state.", "The gap in r²SCAN is typically 20 to 30% too narrow, by our tests."], "structure": {"cell": {"a": 5.692, "c": 14.922}, "sites": [["Ca", "3a", 0, 0, 0], ["Y", "3a", 0, 0, 0.2186], ["Y", "3a", 0, 0, 0.7212], ["Hf", "3a", 0, 0, 0.5093], ["O", "9b", 0.0073, 0.3699, 0.7803], ["O", "9b", 0.0584, 0.6732, 0.2733]], "relaxed_in": "r²SCAN", "starting_structure": "a calculated one from the Alexandria database"}, "values": {"powder_d_pm_per_V": 0.66, "largest_d_with_pump_and_harmonic_polarised_alike_pm_per_V": 1.0, "light_polarised_for_that_d": "at θ = 67° from z and φ = 0° from x", "d_pm_per_V": {"d11": 0.66, "d31": 0.5, "d33": -0.21, "d22": 0.0}, "refractive_indices_for_light_polarised": {"across c": 1.969, "along c": 1.916}, "miller_ratio_pm_per_V": 0.03}, "ground_state": {"method": "r²SCAN", "program": "dft", "energy_above_hull_meV_per_atom": 49, "magnetic_order": "none"}, "run_times": {"this_property": ["r²SCAN DFPT Raman tensors and χ⁽²⁾ with their ground state (10 atoms, 3×3×3 k-mesh, 4×4×4 k-mesh for the density and further k-points of its own for the field's response): 49 s on 16 vCPUs (Intel Xeon)."]}}